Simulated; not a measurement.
{"formula": "Y4Ru3Ag", "space_group": "P4/mmm", "property": "Mössbauer parameters", "of": {"nucleus": "99Ru"}, "method": {"name": "r²SCAN", "program": "dft", "known_error": "In our tests its isomer shifts missed 11 measured ones by 0.06 mm/s on average, of a range of 1.9."}, "notes": ["The parameters are for atoms at rest. Velocities are for the γ ray of 89.4 keV. The coupling is eQVzz, for the excited level's tabulated quadrupole moment Q of +231 mb (Stone, IAEA, INDC(NDS)-0833, 2021). A site's number counts its element's sites in the structure's order.", "The isomer shift is against Ru metal, from the density at the nucleus by a straight line that is fitted to the measured shifts of 11 sites. Four of those are complex ions, which we calculated in salts of our own choice. We haven't compared this nucleus's calculated couplings with measured ones."], "values": {"sites": {"Ru1": {"isomer_shift_mm_per_s": -0.21, "quadrupole_coupling_mm_per_s": 0.06, "Vzz_1e21_V_per_m2": 0.81, "asymmetry": 0, "Vzz_axis": "along c"}, "Ru2": {"isomer_shift_mm_per_s": -0.12, "quadrupole_coupling_mm_per_s": 0.2, "Vzz_1e21_V_per_m2": 2.59, "asymmetry": 0, "Vzz_axis": "along c"}}, "mean_isomer_shift_mm_per_s": -0.15}, "structure": {"cell": {"a": 3.42, "c": 14.106}, "sites": [["Y", "2g", 0, 0, 0.1189], ["Y", "2g", 0, 0, 0.3553], ["Ru", "1c", 0.5, 0.5, 0], ["Ru", "2h", 0.5, 0.5, 0.2439], ["Ag", "1d", 0.5, 0.5, 0.5]], "relaxed_in": "r²SCAN", "starting_structure": "a guess, made by putting other elements into another crystal's structure, and relaxing or resizing it with learned potentials"}, "ground_state": {"method": "r²SCAN", "program": "dft", "energy_above_hull_meV_per_atom": 9, "magnetic_order": "none"}, "notes_on_the_results": {"notes": ["At Ru1, a coarser mesh of k-points changes the quadrupole coupling by 0.01 mm/s.", "At Ru2, a coarser mesh of k-points changes the quadrupole coupling by 0.01 mm/s.", "By Löwdin's projections, Ru1's d orbitals hold 7.58 electrons, and dxy + dx²−y² − (dxz + dyz)/2 − dz² is −0.02, with z along the axis of Vzz; Ru2's d orbitals hold 7.55 electrons, and dxy + dx²−y² − (dxz + dyz)/2 − dz² is −0.04, with z along the axis of Vzz. These counts move charge from anions to cations, so they compare only between sites with like neighbours, and to about 0.03 electron. A positive imbalance makes Vzz more positive, but uneven p orbitals, which aren't counted, often outweigh it."]}, "run_times": {"this_property": ["r²SCAN single point with electric field gradients (8 atoms, 2,312 k-points): 12 s on 16 vCPUs (AMD EPYC).", "r²SCAN single point with electric field gradients (8 atoms, 1,176 k-points): 28 s on 4 vCPUs (AMD EPYC).", "r²SCAN single point (8 atoms, 600 k-points): 22 s on 4 vCPUs (AMD EPYC).", "Together these used 6.5 vCPU-minutes."]}}